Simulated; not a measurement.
{"material": "MgB₂ on 4H-SiC(0001)", "family": "contacts to silicon carbide", "design": {"semiconductor": "4H-SiC", "face": "(0001)", "contact": "MgB2"}, "name": "MgB₂ on 4H-SiC(0001)", "semiconductor": "4H-SiC", "semiconductor_face": "(0001)", "contact": "MgB2", "contact_structure": "relaxed from COD 1000026", "contact_space_group": "P6/mmm", "spin": "none, so any magnetic order is left out", "terminating_element": null, "segregated_element": null, "method": "Periodic cells of alternating semiconductor and contact, each with two interfaces and its own orientation of the contact, which takes the strain. The learned potential PET-MAD chose each cell's endings and arrangement. Our DFT code then relaxed all but the semiconductor's middle in r²SCAN (PAW, 480 eV). A barrier joins r²SCAN's Fermi level to the bulk's HSE06 band edges through the electrostatic potential in that middle, with spin–orbit coupling in the valence edge. It is the named face's, and the interface energy is the mean of that face's and the opposite one's. The interface energy is against the bulk semiconductor and the strained contact, whose strain energy is the learned potential's, at the chemical potentials given, which are in the middle of any range that is left free, and against the pure element for any added atoms. That with no reservoir has each cell at the potentials that favour it least, of those that the two crystals allow. A relaxation has settled once its forces are under 0.12 eV/Å and the next step promises under 0.03 eV, or once they are under 0.35 eV/Å and two steps have gained under 0.03 eV.", "check_against_measurements": {"summary": "This method failed its comparison with measurements on such contacts. Against 8 published barriers of cleanly laid or reacted contacts on bare 6H-SiC, it was 0.39 eV off (root mean square), and 0.18 eV too high on average. Seven more, on oxygen-covered 3C-SiC, were 0.71 eV too low. Over all 15, the difference between two contacts was 0.51 eV off, which is worse than the 0.41 eV of predicting none, and had the right sign in only 12 of 23 pairs that differ by 0.2 eV or more. Most compounds, and interface energies, are unchecked. The calculated gaps are 0.11 to 0.14 eV under the measured ones in Hara's thesis (Kyoto University). So these values are this method's, and aren't known to be a real contact's.", "properties": {}}, "notes": ["with one cell, the barrier is that of the arrangement found, and another search could give a different one", "on this polar face the barrier is rough, as the potential's slope in the semiconductor's middle is followed in a straight line to the face", "every interface is clean and at 0 K; the search lets the outer 3 to 4 Å of each crystal mix, which for a reactive metal can take up most or all of the contact, as that may be only 11 Å thick", "the search is short and can miss the lowest arrangement, and the barriers have no image lowering or band bending", "the k-mesh is shifted to leave out the zone's centre, so states at a band's very edge aren't sampled; a negative barrier means that the Fermi level lies in the band, and its size is rough", "VASP supplied the band edges' small steps from the k-mesh to the true extrema, and the spin–orbit shift", "the search could add or remove outer atoms, so the element that meets the contact needn't be the one that usually ends this face"], "electron_barrier_eV": 1.89, "hole_barrier_eV": 1.25, "hse06_band_gap_eV": 3.14, "interface_energy_J_per_m2": 1.04, "interface_energy_with_no_reservoir_J_per_m2": 1.04, "values_are": "means over the cells", "cells_without_a_result": 0, "barrier_standard_error_eV": 0.27, "barrier_standard_error_is": "from the 0.27 eV by which such a contact's cells usually scatter", "chemical_potentials_against_the_elements_eV": {"Si": -0.36, "C": -0.36, "Mg": -0.27, "B": -0.14}, "cells": [{"contact_face": "(0001)", "contact_strains_percent": [0.2, 0.2], "area_angstrom2": 24.6, "formula": "C27B24Mg12Si27", "electron_barrier_eV": 1.89, "hole_barrier_eV": 1.25, "interface_energy_J_per_m2": 1.04, "rough_electron_barrier_at_the_opposite_face_eV": 1.59, "k_mesh": [6, 6, 1], "largest_force_eV_per_angstrom": 0.109, "relaxation_settled": true, "thickest_mixed_layer_angstrom": 0.0, "contact_atoms": 36, "contact_atoms_over_3.6_angstrom_from_the_semiconductors": 24, "structure_from_the_learned_potential": {"lattice_angstrom": [[0.0, 5.327, 0.0], [-4.614, -2.664, 0.0], [-1.535, -0.902, 36.63]], "species": ["B", "B", "B", "B", "B", "B", "Mg", "Mg", "Mg", "C", "C", "C", "Si", "Si", "Si", "C", "C", "C", "Si", "Si", "Si", "C", "C", "C", "Si", "Si", "Si", "C", "C", "C", "Si", "Si", "Si", "C", "C", "C", "Si", "Si", "Si", "C", "C", "C", "Si", "Si", "Si", "C", "C", "C", "Si", "Si", "Si", "C", "C", "C", "Si", "Si", "Si", "C", "C", "C", "Si", "Si", "Si", "B", "B", "B", "B", "B", "B", "Mg", "Mg", "Mg", "B", "B", "B", "B", "B", "B", "Mg", "Mg", "Mg", "B", "B", "B", "B", "B", "B", "Mg", "Mg", "Mg"], "cartesian_positions_angstrom": [[-3.075, 0.003, -13.84], [-1.537, 2.667, -13.84], [-4.613, -2.66, -13.84], [-3.074, 1.779, -13.816], [-1.536, -0.885, -13.816], [-4.612, -0.885, -13.816], [-4.611, 0.891, -12.091], [-3.073, 3.554, -12.091], [-1.535, 0.891, -12.091], [-1.54, 2.661, -10.431], [-3.079, -0.002, -10.431], [-4.617, 2.66, -10.431], [-3.077, 1.774, -9.769], [-1.54, 4.437, -9.769], [-4.615, -0.891, -9.769], [-3.077, 1.773, -7.878], [-1.539, 4.437, -7.878], [-4.615, -0.89, -7.878], [-3.076, 3.549, -7.246], [-4.614, 0.886, -7.245], [-1.538, 0.886, -7.245], [-1.538, 0.888, -5.35], [-3.075, -1.777, -5.35], [-4.614, 0.887, -5.349], [-4.613, -0.889, -4.725], [-1.538, 4.439, -4.724], [-3.076, 1.775, -4.724], [-4.614, -0.888, -2.836], [-1.538, 4.44, -2.836], [-3.076, 1.776, -2.836], [-3.076, 0.0, -2.205], [0.0, 0.0, -2.205], [-1.538, 2.664, -2.205], [-3.076, 0.0, -0.312], [0.0, 0.0, -0.312], [-1.538, 2.664, -0.312], [-4.614, -0.888, 0.312], [-1.538, 4.44, 0.312], [-3.076, 1.776, 0.312], [-4.614, -0.888, 2.199], [-1.538, 4.44, 2.199], [-3.076, 1.776, 2.199], [-1.538, 0.888, 2.83], [-3.076, -1.776, 2.83], [-4.614, 0.888, 2.83], [-1.538, 0.889, 4.722], [-3.075, -1.775, 4.722], [-4.612, 0.888, 4.722], [-4.613, -0.888, 5.353], [-1.537, 4.44, 5.352], [-3.075, 1.777, 5.354], [-3.075, 1.778, 7.234], [-4.613, -0.886, 7.234], [-1.537, 4.442, 7.234], [-1.537, 2.666, 7.88], [-4.613, 2.666, 7.88], [-3.075, 0.002, 7.88], [-4.615, 2.667, 9.763], [-3.077, 0.004, 9.764], [-1.539, 2.667, 9.764], [-3.077, 1.78, 10.411], [-1.539, 4.443, 10.411], [-4.615, -0.884, 10.411], [-3.074, 3.549, 12.468], [-4.612, 0.885, 12.468], [-1.537, 0.885, 12.468], [-3.076, 1.775, 12.469], [-1.538, 4.439, 12.469], [-4.614, -0.889, 12.469], [-1.538, 2.663, 14.154], [-3.076, -0.001, 14.154], [-4.614, 2.663, 14.154], [-4.612, 0.884, 15.886], [-1.536, 0.884, 15.886], [-3.074, 3.548, 15.886], [-3.075, 1.772, 15.895], [-4.613, -0.891, 15.895], [-1.537, 4.436, 15.895], [-4.612, 2.66, 17.624], [-1.536, 2.66, 17.624], [-3.074, -0.004, 17.624], [-4.61, 0.88, 19.351], [-1.534, 0.88, 19.351], [-3.072, 3.544, 19.351], [-3.073, 1.769, 19.348], [-4.611, -0.895, 19.348], [-1.535, 4.432, 19.348], [-4.611, 2.656, 21.082], [-1.535, 2.656, 21.082], [-3.073, -0.008, 21.082]]}, "structure_relaxed_in_r2scan": {"lattice_angstrom": [[0.0, 5.327, 0.0], [-4.614, -2.664, 0.0], [-1.525, -0.9, 36.806]], "species": ["B", "B", "B", "B", "B", "B", "Mg", "Mg", "Mg", "C", "C", "C", "Si", "Si", "Si", "C", "C", "C", "Si", "Si", "Si", "C", "C", "C", "Si", "Si", "Si", "C", "C", "C", "Si", "Si", "Si", "C", "C", "C", "Si", "Si", "Si", "C", "C", "C", "Si", "Si", "Si", "C", "C", "C", "Si", "Si", "Si", "C", "C", "C", "Si", "Si", "Si", "C", "C", "C", "Si", "Si", "Si", "B", "B", "B", "B", "B", "B", "Mg", "Mg", "Mg", "B", "B", "B", "B", "B", "B", "Mg", "Mg", "Mg", "B", "B", "B", "B", "B", "B", "Mg", "Mg", "Mg"], "cartesian_positions_angstrom": [[-3.09, 0.01, -13.824], [-1.552, 2.674, -13.824], [-4.628, -2.654, -13.824], [-3.071, 1.775, -13.817], [-1.533, -0.889, -13.817], [-4.609, -0.889, -13.817], [-4.617, 0.891, -12.056], [-3.079, 3.555, -12.056], [-1.541, 0.891, -12.056], [-1.538, 2.665, -10.43], [-3.076, 0.001, -10.43], [-4.614, 2.664, -10.43], [-3.076, 1.777, -9.76], [-1.538, 4.44, -9.76], [-4.614, -0.887, -9.76], [-3.075, 1.777, -7.873], [-1.537, 4.44, -7.873], [-4.613, -0.886, -7.873], [-3.075, 3.553, -7.241], [-4.613, 0.889, -7.241], [-1.537, 0.889, -7.241], [-1.538, 0.888, -5.349], [-3.076, -1.776, -5.349], [-4.614, 0.887, -5.349], [-4.614, -0.888, -4.723], [-1.538, 4.439, -4.723], [-3.076, 1.775, -4.723], [-4.614, -0.888, -2.836], [-1.538, 4.44, -2.836], [-3.076, 1.776, -2.836], [-3.076, 0.0, -2.205], [0.0, 0.0, -2.205], [-1.538, 2.664, -2.205], [-3.076, 0.0, -0.312], [0.0, 0.0, -0.312], [-1.538, 2.664, -0.312], [-4.614, -0.888, 0.312], [-1.538, 4.44, 0.312], [-3.076, 1.776, 0.312], [-4.614, -0.888, 2.199], [-1.538, 4.44, 2.199], [-3.076, 1.776, 2.199], [-1.538, 0.888, 2.83], [-3.076, -1.776, 2.83], [-4.614, 0.888, 2.83], [-1.536, 0.887, 4.722], [-3.074, -1.777, 4.722], [-4.612, 0.887, 4.722], [-4.612, -0.889, 5.344], [-1.536, 4.438, 5.344], [-3.073, 1.774, 5.344], [-3.073, 1.774, 7.232], [-4.611, -0.89, 7.232], [-1.535, 4.438, 7.232], [-1.535, 2.662, 7.861], [-4.611, 2.661, 7.861], [-3.073, -0.002, 7.861], [-4.61, 2.661, 9.754], [-3.072, -0.003, 9.754], [-1.534, 2.661, 9.754], [-3.073, 1.773, 10.391], [-1.535, 4.437, 10.391], [-4.61, -0.891, 10.391], [-3.084, 3.554, 12.49], [-4.622, 0.891, 12.49], [-1.547, 0.891, 12.49], [-3.072, 1.772, 12.459], [-1.534, 4.436, 12.459], [-4.61, -0.892, 12.459], [-1.542, 2.664, 14.195], [-3.08, 0.0, 14.195], [-4.618, 2.664, 14.195], [-4.611, 0.884, 15.919], [-1.535, 0.884, 15.919], [-3.073, 3.547, 15.919], [-3.09, 1.781, 15.945], [-4.628, -0.882, 15.945], [-1.552, 4.445, 15.945], [-4.612, 2.66, 17.688], [-1.537, 2.66, 17.688], [-3.075, -0.004, 17.688], [-4.604, 0.879, 19.448], [-1.528, 0.879, 19.448], [-3.066, 3.543, 19.448], [-3.068, 1.768, 19.449], [-4.606, -0.896, 19.449], [-1.53, 4.432, 19.449], [-4.605, 2.656, 21.208], [-1.529, 2.656, 21.208], [-3.067, -0.008, 21.208]]}}], "run_times": ["structure search with the learned potential PET-MAD, 2 runs (90 to 217 atoms): 545 to 698 s each on 16 vCPUs (AMD EPYC, Intel Xeon).", "r²SCAN relaxation in our DFT code (90 atoms): 89 s on 16 vCPUs (AMD EPYC).", "r²SCAN single point in our DFT code (90 atoms): 169 s on 16 vCPUs (Intel Xeon)."]}